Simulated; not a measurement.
{"formula": "KRh(SO4)2", "space_group": "C2/m", "property": "electric field gradients and quadrupole couplings", "method": {"name": "r²SCAN", "program": "dft", "known_error": "In our tests on 74 crystals, 83 quadrupole couplings of various elements lay typically 10% from the measured ones, and within 25% four times in five, though small ones can be far off."}, "notes": ["The gradients are for atoms at rest. Vzz is the tensor's principal value of largest size. A coupling is the size of eQVzz/h, for the isotope's tabulated quadrupole moment Q (Stone, IAEA, INDC(NDS)-0833, 2021). A site's number counts its element's sites in the structure's order.", "The remaining notes are on the crystal's structure and ground state.", "In our tests on compounds of Rh, Ir, Pd, Pt or Au with oxygen or a halogen, the gap in r²SCAN was typically 30 to 50% narrower than HSE06's, which may itself be too wide."], "values": {"sites": {"K": {"Vzz_1e21_V_per_m2": -2.32, "asymmetry": 0.23, "Vzz_axis": "at 36° to its shortest bond (to O)", "isotope": "39K", "quadrupole_coupling_size_MHz": 3.39, "highest_NQR_line_MHz": 1.71}, "Rh": {"Vzz_1e21_V_per_m2": 1.8, "asymmetry": 0.41}, "S": {"Vzz_1e21_V_per_m2": -2.68, "asymmetry": 0.23, "isotope": "33S", "quadrupole_coupling_size_MHz": 4.49, "highest_NQR_line_MHz": 2.27}, "O1": {"Vzz_1e21_V_per_m2": 15.4, "asymmetry": 0.51, "isotope": "17O", "quadrupole_coupling_size_MHz": 9.5, "highest_NQR_line_MHz": 2.73}, "O2": {"Vzz_1e21_V_per_m2": 12.7, "asymmetry": 0.15, "isotope": "17O", "quadrupole_coupling_size_MHz": 7.86, "highest_NQR_line_MHz": 2.35}, "O3": {"Vzz_1e21_V_per_m2": 15.1, "asymmetry": 0.54, "isotope": "17O", "quadrupole_coupling_size_MHz": 9.34, "highest_NQR_line_MHz": 2.67}}}, "structure": {"cell": {"a": 7.977, "b": 5.181, "c": 7.874, "beta": 96.44}, "sites": [["K", "2a", 0, 0, 0], ["Rh", "2c", 0, 0, 0.5], ["S", "4i", 0.3783, 0, 0.6963], ["O", "4i", 0.2544, 0, 0.5418], ["O", "4i", 0.3109, 0, 0.8591], ["O", "8j", 0.0107, 0.2659, 0.3111]], "relaxed_in": "r²SCAN", "starting_structure": "a calculated one, made by putting other elements into a structure from the Materials Project or the Crystallography Open Database and relaxing it with the learned potential PET-OMat"}, "ground_state": {"method": "r²SCAN", "program": "dft", "energy_above_hull_meV_per_atom": 0, "magnetic_order": "none"}, "run_times": {"this_property": ["r²SCAN single point with electric field gradients (12 atoms, 256 k-points): 19 s on 4 vCPUs (Intel Xeon)."]}}